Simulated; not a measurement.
{"formula": "NpIrSn", "space_group": "Amm2", "property": "Mössbauer parameters", "of": {"nucleus": "119Sn"}, "method": {"name": "r²SCAN", "program": "dft", "known_error": "In our tests its isomer shifts missed 27 measured ones by 0.12 mm/s on average, and its splittings were typically a quarter off, and too large for tin(II)."}, "notes": ["The parameters are for atoms at rest. Velocities are for the γ ray of 23.87 keV. The splitting has the sign of eQVzz, for the excited level's tabulated quadrupole moment Q of −132 mb (Stone, IAEA, INDC(NDS)-0833, 2021). A site's number counts its element's sites in the structure's order.", "The hyperfine field rests on the calculated magnetic order, leaves out its orbital and dipolar parts, and isn't given as a value. At Sb in Pd₂MnSb it was 15% too large (Phys. Rev. C 13, OSTI 7362589).", "The isomer shift is against CaSnO₃ or SnO₂, from the density at the nucleus by a straight line that is fitted to the measured shifts of 27 sites. How well it ranks similar crystals hasn't been tested.", "Spin–orbit coupling is left out, which can move the gradients at and beside Np, Ir and Sn. In our tests it moved some heavy elements' by next to nothing, and Bi's in Bi₂Se₃ by over half.", "The gradients are those of the magnetic state, whose order, uneven filling of the orbitals or slight distortion can give a site a gradient or an asymmetry that the structure's symmetry forbids.", "The remaining notes are on the crystal's structure and ground state.", "A partly filled 5f shell has several states in r²SCAN, and a calculation can end in one that is up to 0.1 eV per atom above the lowest, with another gap and another ranking of the magnetic orders. In our tests, r²SCAN's volumes for metals with moments on uranium, plutonium or americium ran from 6% too small to 15% too large. An order of the 5f electrons can distort a crystal far more here than it really does: in our tests it strained a cubic one by 3.5%.", "The ground state's moments on neptunium are the spins alone, without the orbital moments that spin–orbit coupling brings. The real moments on neptunium, and their order, may be quite different, and in many such metals they vanish.", "DFT can miss strong correlation in the 5f bands of neptunium, so the real states at the Fermi level may be quite different.", "r²SCAN can give a metal moments that are too large, or that the real one lacks, and can choose the wrong order."], "values": {"sites": {"Sn1": {"isomer_shift_mm_per_s": 1.63, "quadrupole_splitting_mm_per_s": -0.61, "Vzz_1e21_V_per_m2": 6.91, "asymmetry": 0.62, "Vzz_axis": "along c", "contact_hyperfine_field_T": null}, "Sn2": {"isomer_shift_mm_per_s": 1.67, "quadrupole_splitting_mm_per_s": 0.58, "Vzz_1e21_V_per_m2": -6.58, "asymmetry": 0.64, "Vzz_axis": "along a", "contact_hyperfine_field_T": null}}, "mean_isomer_shift_mm_per_s": 1.66}, "structure": {"cell": {"a": 4.072, "b": 12.774, "c": 7.478}, "sites": [["Np", "2a", 0, 0, 0], ["Np", "4d", 0, 0.2049, 0.3635], ["Ir", "2a", 0, 0, 0.5845], ["Ir", "4e", 0.5, 0.1573, 0.0732], ["Sn", "2b", 0.5, 0, 0.3341], ["Sn", "4e", 0.5, 0.1285, 0.7024]], "relaxed_in": "r²SCAN", "starting_structure": "a calculated one from the Materials Project"}, "ground_state": {"method": "r²SCAN", "program": "dft", "energy_above_hull_meV_per_atom": 0, "magnetic_order": "antiferromagnetic"}, "notes_on_the_results": {"notes": ["At Sn1 the calculation gives a contact hyperfine field of zero.", "At Sn2 the calculation gives a contact hyperfine field of zero.", "By Löwdin's projections, Sn1's valence shell holds 1.26 s and 2.73 p electrons, of which the p orbital along the axis of Vzz holds 0.84 electrons, and the two across it 0.94 each on average; Sn2's valence shell holds 1.28 s and 2.72 p electrons, of which the p orbital along the axis of Vzz holds 0.96 electrons, and the two across it 0.88 each on average. These counts move charge from anions to cations, so they compare only between sites with like neighbours, and to about 0.03 electron. In our tests an imbalance of under 0.2 electron followed the gradient poorly. In a few test crystals an s electron was worth about +3.6 mm/s of shift, and a p electron −0.4.", "The remaining notes are on the crystal's structure and ground state.", "The crystal's relaxation began in space group P-62m with 9 atoms in the primitive cell, and didn't keep that symmetry."]}, "run_times": {"this_property": ["r²SCAN single point with electric field gradients, 2 runs (18 atoms, spin-polarised): 2.7 min (240 k-points) and 6.5 min (504 k-points) on 16 vCPUs (AMD EPYC).", "r²SCAN single point (18 atoms, 240 k-points, spin-polarised): 3.3 min on 16 vCPUs (AMD EPYC).", "Together these used 3.3 vCPU-hours."]}}